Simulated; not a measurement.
{"material": "amorphous SiO₂/largely crystalline HfO₂ with an oxide layer of 50% Be and 50% Ho, at 10.9×10¹⁴ cations/cm²", "family": "thinner and thicker dipole layers between amorphous silica and largely crystalline hafnia", "design": {"dopant": "Ho", "codopant": "Be", "share": 50, "cations": 12}, "added_cations_1e14_per_cm2": {"Be": 5.44, "Ho": 5.44}, "method": "Learned potentials made this structure. NEP89 quenched the two films, and PET-MAD relaxed them, and then, with every mass set to 25 u, melted the middle of the stack at 5000 K, held it at 3200 K for 4.5 ps, cooled it to 1400 K in 9 ps and then to 100 K, and relaxed it. r²SCAN in our DFT code at 500 eV (PAW, Γ point, dipole correction) then relaxed it for up to 12 steps, towards 0.12 eV/Å. Atoms tagged 0 stayed where the potentials put them, and those tagged 2 moved as one body. The undoped stacks' and crystalline oxides' values were calculated beforehand in our DFT code, with the same PAW files. A threshold shift is the vacuum step of a blank, which is the same stack with a layer of HfO₂, less this stack's. The learned potential is poor for open 4f shells, so it melted Y in place of Ho, and only the DFT relaxation tells the two apart. There Ho is trivalent, with its 4f electrons held in the core, so their levels are left out of the gap. The blank's layer has as many cations as this one. What HSE06 adds to the blank is taken from a blank with eight. No cell was tested for whether bonds still join the silica to the hafnia.", "check_against_measurements": "At this dose the method failed its check. With La, Al and Y, mean shifts from the blank were 0.37 V off, where predicting no shift gives 0.29, though the three came out in the measured order. From the stack with no layer, which wasn't the check's zero, they were 0.20 V off. The measured values were interpolated or scaled from other doses, and the other elements and quantities are unchecked at this one. No measured shift was compared for Be. No measured shift was compared for Ho.", "limits": "There is no silicon channel, gate metal or fixed charge, and the layer was put at the interface by hand. The potentials have no explicit long-range electrostatics. PET-MAD's energies favour large dipoles more than r²SCAN's do, so it probably exaggerates differences between layers. The slab's free faces can set its gap. The melt's height is fixed by an assumed volume for each oxide, which the added thickness mostly repeats.", "note": "This is one small glass. Its step scatters from glass to glass by 0.6 to 1.2 V, depending on the layer, so only the mean of many is a prediction. A state's shares are as our DFT code divides it among the atoms, and another division would give other shares.", "caution": "Some of these results are doubtful; see the notes after them.", "zero_of_the_shifts": "The blank only adds HfO₂ to HfO₂, which should shift nothing, yet its vacuum step lies 0.41 ± 0.05 V from that of the stack with no layer, for an unknown cause. So the zero of these shifts is unsure by about that much, and those from the blank were mostly more negative than the measured ones. This layer's mean shift is negative from the blank and positive from the stack with no layer, so the calculation doesn't show which way it moves a threshold.", "threshold_shift_of_all_cells_V": {"mean": -0.375, "standard_error": 0.075, "cells": 128, "mean_from_the_stack_with_no_layer": 0.035}, "r2SCAN": {"vacuum_step_hafnia_less_silica_eV": 0.125, "slab_gap_eV": 3.978, "highest_filled_state_shares": {"O": 0.91, "Si": 0.0, "Hf": 0.01, "Be": 0.08, "Ho": 0.0}, "lowest_empty_state_shares": {"O": 0.72, "Si": 0.26, "Hf": 0.0, "Be": 0.01, "Ho": 0.01}, "threshold_shift_V": -1.781, "largest_force_left_eV_per_angstrom": 0.077, "dopants": {"Be": {"effective_coordination_number": 2.97, "oxygen_bond_angstrom": 1.548, "share_of_its_oxygens_on_Si": 0.4, "share_of_its_oxygens_on_Hf": 0.53}, "Ho": {"effective_coordination_number": 5.45, "oxygen_bond_angstrom": 2.248, "share_of_its_oxygens_on_Si": 0.29, "share_of_its_oxygens_on_Hf": 0.71}}, "Si_O_Si_bridges": 43, "oxygens_on_one_Si": 10, "O_O_bonds": 0}, "structure_from_the_learned_potentials": {"cell_angstrom": [10.5, 10.5, 29.0], "elements": "O O O O O O O O Si O Si O O O Si O Si O O Si O Si O O Si Si Si O O O Si O O O Si O Si O O O Si O O O O O O O O Si Si Si Si O Si O O O O Si O O Si O Si O Si O O O Si Si Hf O O Hf Hf O O O O Hf O O O O O Hf O Hf O O O O Hf O O Hf O Hf O Hf O O O O O O Hf O O O O Hf Hf Hf O Hf O O Hf O O O Hf O Hf O O O Hf Hf O O Hf O Hf O O O Hf O Hf O Be Ho O Ho O O Ho Be O O O O O Ho O O O Be Ho Be Be O O Ho O O Be", "tags": "001010101101101100101000000111100101010101101000101000101111001110101011212122221212212111121121211212122211222212112122112122122122112111121211111111111111111111111111111", "positions_angstrom": [[5.346, 7.885, 5.34], [6.791, 5.822, 5.74], [6.28, 0.507, 10.012], [0.037, 2.566, 6.556], [8.98, 4.348, 12.119], [3.437, 4.273, 7.974], [10.052, 3.122, 14.248], [1.665, 0.792, 5.587], [4.017, 8.889, 11.367], [7.197, 0.289, 12.487], [1.586, 2.216, 6.35], [7.445, 4.846, 9.925], [10.25, 9.29, 11.919], [2.336, 8.826, 7.086], [7.277, 10.114, 9.088], [1.777, 3.334, 9.906], [7.77, 0.373, 6.188], [4.191, 5.452, 5.716], [7.698, 2.481, 11.04], [1.474, 7.513, 7.562], [5.256, 1.902, 11.896], [8.383, 5.905, 6.01], [7.542, 0.557, 7.784], [5.347, 9.317, 7.536], [9.937, 8.491, 5.8], [5.214, 8.133, 8.651], [2.143, 9.734, 5.725], [0.747, 6.464, 11.539], [5.384, 8.826, 12.241], [4.218, 8.061, 9.935], [9.142, 8.866, 10.865], [5.153, 6.782, 7.735], [8.458, 3.424, 7.875], [10.022, 5.102, 9.454], [2.932, 2.97, 8.789], [3.793, 10.388, 10.78], [5.375, 6.476, 6.138], [0.93, 7.509, 16.875], [8.534, 5.994, 7.635], [2.812, 8.658, 12.399], [9.028, 3.075, 6.377], [7.25, 8.942, 14.283], [0.125, 2.117, 11.868], [8.937, 9.77, 5.889], [9.505, 7.576, 9.993], [9.098, 7.178, 5.263], [3.725, 9.862, 5.284], [1.899, 6.135, 6.783], [8.69, 10.063, 9.892], [8.52, 4.809, 8.745], [9.903, 4.59, 15.026], [2.922, 4.879, 6.544], [5.168, 9.394, 5.907], [10.449, 7.977, 7.254], [6.84, 9.223, 12.768], [0.84, 8.941, 5.021], [6.728, 8.561, 9.219], [1.476, 4.182, 12.432], [7.934, 8.334, 11.901], [1.454, 2.915, 11.44], [6.382, 10.398, 5.474], [2.355, 1.893, 7.736], [0.188, 6.483, 10.002], [4.099, 2.287, 9.654], [6.708, 1.298, 11.343], [8.192, 1.866, 5.68], [3.948, 1.444, 11.017], [2.261, 3.598, 5.752], [1.444, 7.071, 9.125], [8.988, 4.465, 5.525], [1.146, 5.68, 12.888], [7.586, 4.1, 11.385], [3.99, 2.419, 23.554], [9.888, 0.352, 16.94], [2.7, 4.172, 23.924], [7.841, 9.467, 19.804], [1.324, 4.17, 22.454], [0.202, 9.421, 22.158], [7.982, 5.914, 21.964], [7.976, 9.416, 21.963], [2.271, 6.329, 13.833], [3.986, 9.419, 23.555], [8.001, 1.801, 15.232], [5.455, 5.92, 22.157], [5.14, 7.669, 23.976], [6.979, 4.043, 20.323], [2.728, 9.419, 21.972], [7.899, 2.295, 19.803], [1.54, 9.935, 18.028], [4.544, 4.587, 17.533], [7.171, 2.002, 17.872], [7.946, 7.668, 23.916], [9.263, 5.687, 18.874], [2.491, 5.583, 18.137], [1.323, 7.672, 22.456], [3.103, 4.356, 16.003], [2.695, 0.669, 23.926], [2.464, 6.326, 16.056], [1.618, 7.646, 20.342], [3.992, 5.919, 23.552], [9.122, 0.595, 19.974], [6.575, 4.17, 22.449], [3.805, 0.498, 19.664], [10.387, 7.672, 23.979], [5.142, 4.169, 23.977], [2.698, 7.672, 23.928], [6.605, 4.673, 17.711], [1.863, 4.231, 20.304], [9.235, 9.419, 23.547], [2.732, 5.923, 21.971], [0.204, 2.421, 22.158], [5.451, 9.421, 22.159], [4.971, 5.767, 19.287], [9.236, 2.42, 23.548], [2.478, 9.445, 19.742], [7.195, 3.324, 16.338], [5.138, 0.67, 23.979], [2.797, 2.32, 19.871], [7.945, 0.672, 23.912], [10.385, 0.67, 23.976], [9.432, 7.29, 17.637], [9.468, 8.7, 18.931], [7.948, 4.172, 23.925], [0.423, 4.904, 16.231], [6.568, 0.671, 22.447], [7.978, 2.428, 21.964], [0.768, 9.513, 16.09], [0.207, 5.922, 22.163], [10.389, 4.168, 23.978], [1.38, 0.708, 20.363], [1.321, 0.67, 22.454], [9.236, 5.918, 23.55], [4.303, 2.95, 18.75], [10.01, 0.305, 14.401], [6.57, 7.671, 22.446], [3.857, 8.119, 19.165], [3.098, 6.272, 19.897], [5.27, 3.168, 16.025], [6.838, 7.699, 20.275], [2.73, 2.417, 21.972], [7.187, 5.832, 19.376], [5.452, 2.421, 22.159], [0.121, 0.962, 18.674], [9.562, 2.791, 18.789], [2.387, 7.98, 13.839], [5.25, 0.931, 18.146], [0.886, 8.558, 14.146], [1.18, 0.044, 13.056], [2.247, 0.084, 15.147], [10.283, 5.761, 13.869], [0.543, 4.353, 18.43], [4.021, 3.59, 15.044], [3.089, 8.205, 15.282], [2.603, 1.809, 11.858], [7.41, 7.135, 17.704], [8.39, 4.759, 15.503], [6.612, 0.706, 20.268], [7.944, 10.269, 16.075], [6.878, 9.771, 18.017], [4.657, 9.979, 16.572], [9.281, 8.474, 15.901], [9.428, 1.692, 14.683], [9.393, 7.981, 13.774], [3.465, 9.696, 15.632], [5.178, 3.506, 12.707], [4.065, 3.528, 13.598], [1.563, 2.365, 18.312], [5.375, 8.058, 17.576], [4.442, 6.421, 16.577], [6.289, 4.38, 12.241], [9.807, 3.206, 12.658]]}, "structure_after_r2SCAN": {"cell_angstrom": [10.5, 10.5, 29.0], "elements": "O O O O O O O O Si O Si O O O Si O Si O O Si O Si O O Si Si Si O O O Si O O O Si O Si O O O Si O O O O O O O O Si Si Si Si O Si O O O O Si O O Si O Si O Si O O O Si Si Hf O O Hf Hf O O O O Hf O O O O O Hf O Hf O O O O Hf O O Hf O Hf O Hf O O O O O O Hf O O O O Hf Hf Hf O Hf O O Hf O O O Hf O Hf O O O Hf Hf O O Hf O Hf O O O Hf O Hf O Be Ho O Ho O O Ho Be O O O O O Ho O O O Be Ho Be Be O O Ho O O Be", "tags": "001010101101101100101000000111100101010101101000101000101111001110101011212122221212212111121121211212122211222212112122112122122122112111121211111111111111111111111111111", "positions_angstrom": [[5.346, 7.885, 5.34], [6.791, 5.822, 5.74], [6.343, 0.477, 10.003], [0.037, 2.566, 6.556], [9.065, 4.311, 12.1], [3.437, 4.273, 7.974], [10.176, 3.111, 14.243], [1.665, 0.792, 5.587], [4.089, 8.895, 11.368], [7.278, 0.293, 12.465], [1.586, 2.216, 6.35], [7.476, 4.845, 9.949], [10.346, 9.28, 11.878], [2.336, 8.826, 7.086], [7.324, 10.081, 9.079], [1.801, 3.335, 9.912], [7.77, 0.373, 6.188], [4.191, 5.452, 5.716], [7.759, 2.466, 10.99], [1.474, 7.513, 7.562], [5.319, 1.885, 11.851], [8.383, 5.905, 6.01], [7.542, 0.557, 7.784], [5.347, 9.317, 7.536], [9.937, 8.491, 5.8], [5.214, 8.133, 8.651], [2.143, 9.734, 5.725], [0.826, 6.415, 11.504], [5.465, 8.845, 12.227], [4.253, 8.036, 9.948], [9.217, 8.849, 10.857], [5.153, 6.782, 7.735], [8.458, 3.424, 7.875], [10.046, 5.083, 9.412], [2.932, 2.97, 8.789], [3.878, 10.372, 10.728], [5.375, 6.476, 6.138], [1.03, 7.496, 16.82], [8.534, 5.994, 7.635], [2.887, 8.682, 12.395], [9.028, 3.075, 6.377], [7.343, 8.96, 14.282], [0.192, 2.097, 11.874], [8.937, 9.77, 5.889], [9.538, 7.534, 10.002], [9.098, 7.178, 5.263], [3.725, 9.862, 5.284], [1.899, 6.135, 6.783], [8.753, 10.013, 9.842], [8.52, 4.809, 8.745], [10.041, 4.584, 15.014], [2.922, 4.879, 6.544], [5.168, 9.394, 5.907], [10.449, 7.977, 7.254], [6.921, 9.232, 12.772], [0.84, 8.941, 5.021], [6.748, 8.538, 9.185], [1.566, 4.162, 12.435], [8.015, 8.343, 11.904], [1.518, 2.893, 11.45], [6.382, 10.398, 5.474], [2.355, 1.893, 7.736], [0.223, 6.448, 9.995], [4.127, 2.281, 9.616], [6.774, 1.285, 11.318], [8.192, 1.866, 5.68], [4.011, 1.429, 10.977], [2.261, 3.598, 5.752], [1.465, 7.067, 9.113], [8.988, 4.465, 5.525], [1.244, 5.671, 12.87], [7.66, 4.069, 11.397], [4.136, 2.435, 23.483], [10.012, 0.37, 16.875], [2.847, 4.188, 23.853], [7.979, 9.483, 19.744], [1.471, 4.186, 22.384], [0.348, 9.437, 22.087], [8.128, 5.93, 21.893], [8.123, 9.432, 21.892], [2.381, 6.337, 13.783], [4.133, 9.435, 23.484], [8.123, 1.788, 15.197], [5.602, 5.936, 22.086], [5.287, 7.685, 23.905], [7.111, 4.053, 20.256], [2.874, 9.435, 21.901], [8.037, 2.313, 19.734], [1.668, 9.941, 17.964], [4.693, 4.601, 17.466], [7.287, 2.001, 17.816], [8.092, 7.684, 23.845], [9.392, 5.686, 18.809], [2.628, 5.594, 18.072], [1.47, 7.688, 22.385], [3.238, 4.374, 15.939], [2.842, 0.685, 23.855], [2.602, 6.334, 16.029], [1.764, 7.656, 20.268], [4.138, 5.935, 23.481], [9.256, 0.615, 19.893], [6.722, 4.186, 22.378], [3.94, 0.512, 19.615], [10.533, 7.688, 23.909], [5.289, 4.185, 23.906], [2.844, 7.688, 23.857], [6.75, 4.669, 17.665], [2.016, 4.258, 20.224], [9.381, 9.435, 23.476], [2.878, 5.939, 21.9], [0.351, 2.437, 22.087], [5.597, 9.437, 22.088], [5.112, 5.796, 19.21], [9.383, 2.436, 23.477], [2.618, 9.456, 19.683], [7.321, 3.322, 16.292], [5.284, 0.686, 23.908], [2.94, 2.334, 19.797], [8.091, 0.688, 23.841], [10.531, 0.686, 23.905], [9.536, 7.284, 17.582], [9.59, 8.705, 18.858], [8.094, 4.188, 23.854], [0.576, 4.877, 16.202], [6.714, 0.687, 22.376], [8.125, 2.444, 21.893], [0.887, 9.504, 16.06], [0.354, 5.938, 22.092], [10.536, 4.184, 23.907], [1.514, 0.726, 20.284], [1.468, 0.686, 22.383], [9.383, 5.934, 23.479], [4.442, 2.946, 18.659], [10.095, 0.274, 14.34], [6.717, 7.687, 22.375], [3.981, 8.131, 19.082], [3.233, 6.279, 19.834], [5.419, 3.227, 15.9], [6.97, 7.722, 20.203], [2.876, 2.433, 21.902], [7.312, 5.844, 19.325], [5.599, 2.437, 22.088], [0.256, 0.988, 18.606], [9.692, 2.819, 18.711], [2.472, 7.983, 13.823], [5.398, 0.91, 18.128], [0.978, 8.547, 14.106], [1.272, 0.024, 13.047], [2.348, 0.082, 15.077], [10.386, 5.76, 13.85], [0.683, 4.368, 18.394], [4.131, 3.595, 14.983], [3.182, 8.224, 15.253], [2.659, 1.765, 11.81], [7.523, 7.143, 17.639], [8.535, 4.763, 15.497], [6.745, 0.722, 20.188], [8.066, 10.272, 16.057], [7.004, 9.776, 17.956], [4.762, 9.988, 16.544], [9.393, 8.493, 15.854], [9.549, 1.669, 14.661], [9.488, 8.008, 13.765], [3.577, 9.712, 15.595], [5.242, 3.45, 12.704], [4.09, 3.429, 13.541], [1.695, 2.394, 18.251], [5.503, 8.073, 17.532], [4.58, 6.445, 16.524], [6.381, 4.315, 12.293], [9.899, 3.19, 12.669]]}, "notes_on_the_results": {"known_limit": "Where our DFT code holds a lanthanide's 4f shell in the core, it uses pslibrary's PAW files with an added f projector. That projector was set by agreement with VASP, so a repeat in VASP isn't wholly independent. "}, "run_times": ["melt and quench of 2 cells with the learned potential PET-MAD, 64 runs (171 atoms): 2,297 to 5,352 s each on 4 vCPUs (AMD EPYC, Intel Xeon).", "r²SCAN relaxation in our DFT code, 128 runs (171 atoms): 134 to 730 s each on 16 vCPUs (AMD EPYC, Intel Xeon).", "HSE06 single point in our DFT code, 4 runs (171 atoms): 404 to 484 s each on 16 vCPUs (AMD EPYC)."]}